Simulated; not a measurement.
{"formula": "LiPb2IO6", "space_group": "C2/m", "property": "relaxed structure and formation energy", "method": {"name": "r²SCAN", "program": "dft", "known_error": "On oxides and halides in our tests, it missed measured formation enthalpies by 0.07 eV per atom and volumes by 1% on average. Its competing phases and elements may have used any of our builds. Put on one zero, their energies agreed within 0.13 meV per atom in nine of ten, but about one magnetic run in fifty ended in another state."}, "notes": ["The values with spin–orbit coupling rest on a further run, with no atom moved. All the others leave it out. In our tests on four compounds of Pb, formation energies lay 0.12 eV per atom below measured enthalpies on average without the coupling, and 0.03 below with it.", "The hull is built from a list of measured and predicted phases of these elements, in the same method. Most of those were relaxed by a learned potential and then loosely by DFT, which in a few left the potential's cell as it was.", "Without spin–orbit coupling, which lowers free atoms of Tl, Pb, Bi and Po, the cohesive energy is too high.", "A label such as O1 counts that element's sites, in the structure's order.", "The formation energy is relative to bcc Li, fcc Pb, solid I₂ and O₂ molecules.", "The gap in r²SCAN is typically 20 to 30% too narrow, by our tests."], "values": {"formation_energy_eV_per_atom": -1.086, "energy_above_hull_meV_per_atom": 0, "cohesive_energy_eV_per_atom": 3.64, "band_gap_eV": 3.22, "gap_is_direct": false, "least_direct_gap_eV": 3.52, "density_g_per_cm3": 8.3, "volume_Å3_per_atom": 12.89, "magnetic_order": "none", "formation_energy_with_spin_orbit_eV_per_atom": -1.007, "band_gap_with_spin_orbit_eV": 3.19, "least_direct_gap_with_spin_orbit_eV": 3.22, "dimensions_of_bonding": 3, "is_polar": false, "nearest_neighbours_Å": {"I–O": 1.88, "Li–O": 2.14, "Pb–O": 2.63}, "neighbours": {"Li": "6 O (2 at 2.14 and 4 at 2.16 Å) [LiO₆ octahedron]", "Pb": "12 O at 2.63 to 3.10 Å [PbO₁₂ cuboctahedron]", "I": "6 O (2 at 1.88 and 4 at 1.89 Å) [IO₆ octahedron]", "O1": "1 I at 1.88 Å, 1 Li at 2.14 Å and 4 Pb (1 at 2.63, 2 at 2.84 and 1 at 3.10 Å)", "O2": "1 I at 1.89 Å, 1 Li at 2.16 Å and 4 Pb at 2.66 to 3.03 Å"}, "shortest_distances_of_other_pairs_Å": {"Pb–I": 3.45, "Li–Pb": 3.46, "Pb–Pb": 3.96}, "lowest_mixture_of_other_formulas": [{"formula": "Pb5I2O12", "space_group": "Pnma", "share_of_atoms": 0.76, "formation_energy_eV_per_atom": -0.879, "structure_is_by_analogy": true}, {"formula": "Li5IO6", "space_group": "P3_112", "share_of_atoms": 0.24, "formation_energy_eV_per_atom": -1.684, "structure_is_from": "the Materials Project"}], "energy_above_that_mixture_meV_per_atom": -14}, "structure": {"cell": {"a": 9.783, "b": 5.654, "c": 5.723, "beta": 125.45}, "sites": [["Li", "2a", 0, 0, 0], ["Pb", "4i", 0.2487, 0, 0.7441], ["I", "2d", 0, 0.5, 0.5], ["O", "4i", 0.2666, 0, 0.2205], ["O", "8j", 0.0257, 0.2642, 0.2953]], "relaxed_in": "r²SCAN", "before_relaxation": {"source": "a calculated one from the Alexandria database", "space_group": "P2_1/c", "cell": {"a": 5.773, "b": 5.767, "c": 9.938, "beta": 125.36}, "sites": [["Li", "2a", 0, 0, 0], ["Pb", "4e", 0.2525, 0.0252, 0.7493], ["I", "2d", 0.5, 0, 0.5], ["O", "4e", 0.2172, 0.0131, 0.2672], ["O", "4e", 0.2724, 0.7129, 0.0238], ["O", "4e", 0.3193, 0.2471, 0.0292]]}}, "notes_on_the_results": {"notes": ["DFT reaches this structure both by itself and after a learned potential has taken the relaxation's first steps. No distortion of lower symmetry was looked for, except any that an order of spins or orbitals brings, so the crystal may be unstable against one.", "The crystal's relaxation began in space group P2_1/c with 20 atoms in the primitive cell, and ended within 0.03 Å of the higher symmetry of space group C2/m.", "Through its 6 O, Li shares faces with 8 Pb, and corners with 6 I. Through its 12 O, Pb shares faces with 4 Li, 6 Pb and 4 I, and corners with 12 Pb. Through its 6 O, I shares faces with 8 Pb, and corners with 6 Li.", "No other structure of this formula was found to lie lower.", "No moments survive from a start with parallel spins.", "The band gap is indirect, from a point near k = (0.35, 0.5, −0.33) to Γ. The least direct gap lies at Γ. Here k is in the reciprocal axes of the conventional cell."]}, "run_times": {"relaxation_and_ground_state": ["The learned potential PET-MAD, first guess at the structure, which DFT may not use (20 atoms): 14 s on 4 vCPUs (AMD EPYC).", "r²SCAN single point, 4 runs: from 8 s (10 atoms, 48 k-points) to 44 s (20 atoms, 36 k-points, spin-polarised) on 4 vCPUs (Intel Xeon), summing to 99 s.", "r²SCAN relaxation, 4 runs: from 6 s (20 atoms, 24 k-points, 6 steps) to 15 s (20 atoms, 36 k-points, 18 steps) on 16 vCPUs, summing to 37 s.", "r²SCAN relaxation, 2 runs: 17 s (10 atoms, 4×4×4 k-mesh, 5 steps) and 22 s (20 atoms, 24 k-points, 7 steps) on 4 vCPUs (Intel Xeon).", "r²SCAN single point with band energies, 3 runs (10 atoms, 4×4×4 k-mesh): from 9 s (bands at 42 k-points) to 28 s (bands at 60 k-points) on 4 vCPUs (Intel Xeon), summing to 57 s.", "r²SCAN+SOC single point with band energies (10 atoms, 48 k-points, bands at 13 k-points): 13 s on 16 vCPUs (Intel Xeon).", "Together these used 27 vCPU-minutes."]}}